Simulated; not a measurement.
{"formula": "C11H17NO3S", "space_group": "P-1", "property": "band gap", "method": {"name": "HSE06, without phonons or spin–orbit coupling, but for the values that name the coupling", "program": "dft", "known_error": "In our tests on crystals of molecules or rare-gas atoms, HSE06's gap was 2 to 4.6 eV narrower than our G₀W₀'s and 3.8 narrower than one measured band gap, though 0.3 above one edge of absorption."}, "notes": ["Coordinates of k are in the reciprocal axes of the conventional cell."], "caution": "The crystal's structure or ground state is in some doubt; see the notes after the results.", "structure": {"cell": {"a": 6.164, "b": 6.72, "c": 14.316, "alpha": 97.74, "beta": 99.24, "gamma": 98.76}, "sites": [["C", "2i", -0.0178, 0.2529, 0.4677], ["C", "2i", 0.0246, 0.9588, 0.6823], ["C", "2i", 0.1141, 0.3554, 0.1016], ["C", "2i", 0.1324, 0.8449, 0.6223], ["C", "2i", 0.1069, 0.7631, 0.8843], ["C", "2i", 0.1994, 0.0284, 0.3458], ["C", "2i", 0.2068, 0.2446, 0.4974], ["C", "2i", 0.3003, 0.3864, 0.1888], ["C", "2i", 0.2992, 0.7567, 0.9641], ["C", "2i", 0.3127, 0.132, 0.4347], ["C", "2i", 0.3345, 0.354, 0.5931], ["H", "2i", -0.0395, 0.0359, 0.9046], ["H", "2i", 0.104, 0.6633, 0.4843], ["H", "2i", 0.0827, 0.5038, 0.0856], ["H", "2i", 0.1641, 0.2767, 0.0386], ["H", "2i", 0.1477, 0.6921, 0.8172], ["H", "2i", 0.2481, 0.4599, 0.2524], ["H", "2i", 0.2833, 0.9398, 0.2985], ["H", "2i", 0.3056, 0.8358, 0.6464], ["H", "2i", 0.2242, 0.4012, 0.6409], ["H", "2i", 0.3479, 0.2422, 0.2041], ["H", "2i", 0.3161, 0.5967, 0.965], ["H", "2i", 0.3831, 0.8632, 0.1031], ["H", "2i", 0.4497, 0.4843, 0.1779], ["H", "2i", 0.455, 0.84, 0.9504], ["H", "2i", 0.4871, 0.1238, 0.4574], ["H", "2i", 0.4384, 0.2581, 0.6286], ["H", "2i", 0.4477, 0.4908, 0.5852], ["O", "2i", 0.1211, 0.2922, 0.8085], ["O", "2i", 0.2515, 0.8457, 0.0529], ["O", "2i", 0.4034, 0.0659, 0.7949], ["N", "2i", 0.0856, 0.9765, 0.8769], ["S", "2i", 0.1731, 0.0899, 0.795]], "relaxed_in": "r²SCAN+rVV10", "starting_structure": "a measured one from the Crystallography Open Database"}, "values": {"band_gap_eV": 5.1, "gap_type": "direct", "valence_top_at": "zone-boundary point k = (0.5, 0, −0.5)", "conduction_bottom_at": "zone-boundary point k = (0.5, 0, −0.5)", "least_direct_gap_eV": 5.1, "band_gap_with_spin_orbit_eV": 5.1}, "ground_state": {"method": "r²SCAN+rVV10", "program": "dft", "energy_above_hull_meV_per_atom": 161, "band_gap_eV": 4.2, "magnetic_order": "none"}, "notes_on_the_results": {"notes": ["The valence bands are as high at a point near k = (0.32, −0.46, 0.4), to within 0.01 eV.", "Spin–orbit coupling doesn't change the gap in r²SCAN on this structure, and so is taken not to change HSE06's.", "The remaining notes are on the crystal's structure and ground state.", "The crystal's relaxation moved far from the starting structure.", "Its volume ends 7% smaller than in the measured structure from which it began. The calculation leaves out thermal and zero-point expansion."]}, "run_times": {"this_property": ["HSE06 single point with band energies (66 atoms, 12 k-points, bands at 10 k-points): 25 s on 16 vCPUs (AMD EPYC).", "r²SCAN single point, 2 runs (66 atoms): 5 s (24 k-points) and 16 s (72 k-points) on 16 vCPUs (AMD EPYC).", "r²SCAN single point with band energies, 3 runs (66 atoms, 24 k-points): from 17 s (bands at 69 k-points) to 31 s (bands at 79 k-points) on 16 vCPUs, summing to 75 s.", "r²SCAN+SOC single point with band energies (66 atoms, 24 k-points, with a search for the band edges over many further k-points): 24 s on 16 vCPUs (AMD EPYC).", "Together these used 39 vCPU-minutes.", "Of these, the runs added for a study of the band edges with spin–orbit coupling (methods run: r²SCAN, r²SCAN+SOC) used 32 vCPU-minutes.", "A calculation may also rest on runs that weren't added for it."]}}